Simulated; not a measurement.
{"formula": "CaB12H12", "space_group": "C2/c", "property": "orbital make-up of the electronic states", "method": {"name": "r²SCAN, with Löwdin's projections of the states", "program": "our DFT code", "known_error": "In our tests on 61 crystals, our DFT code and VASP agreed within 0.05 eV on a centre and 1 point on a share nine times in ten, but another choice of orbitals often changes a share by 10 to 60% of itself, and typically moves a centre by 0.1 eV, or by 0.3 for an early metal's d and 0.7 for a metal's p."}, "notes": ["Our DFT code projects the states on free atoms' orbitals, made orthogonal by Löwdin's method, and our own script averages over energy, so counts and shares are approximate.", "A shell's centre is the mean energy of the middle 80% of its filled states, over all its element's atoms, and its marks are the means around their 10% and 90% points. Its count includes its share of the bonds, so a formally empty shell has one too.", "Energies are from the valence-band top, and states are counted down to −12 eV, or −17 for B 2p. A shell may have gaps between its marks, so its centre is a mean and needn't be a level. Weight in a distant band can pull a mark far out, and the centre too.", "The shares of the highest filled and the lowest empty state are means over any states that are degenerate with them. Those within 0.3 eV can differ, since a flatter band nearby can outweigh that state.", "The rest of the states lies in shells that aren't named, such as most elements' outer s, or in no orbital, as between the atoms. Most metals' empty p shells aren't projected on, so their neighbours' counts and shares take in part of that weight.", "The empty d shell of Ca is projected on for the shares, and not for the counts.", "The d shell of Ca is wide enough to take in part of the neighbours' states, so its weight in the filled states can be too high.", "The remaining notes are on the crystal's structure and ground state.", "The gap in r²SCAN is typically 20 to 30% too narrow, by our tests."], "values": {"filled_shells": {"B 2p": {"electrons_per_atom": 2.4, "centre_eV": -2.4, "lower_mark_eV": -7.9, "upper_mark_eV": -0.2}, "H 1s": {"electrons_per_atom": 1.0, "centre_eV": -2.59, "lower_mark_eV": -5.7, "upper_mark_eV": -0.3}}, "shares_within_0.3_eV_of_the_valence_band_top_percent": {"B 2p": 81, "H 1s": 17, "Ca 3d": 1, "the rest": 1}, "shares_within_0.3_eV_of_the_conduction_band_bottom_percent": {"Ca 3d": 48, "H 1s": 15, "B 2p": 10, "the rest": 27}, "shares_of_the_highest_filled_state_percent": {"B 2p": 75, "H 1s": 24, "the rest": 1}, "shares_of_the_lowest_empty_state_percent": {"Ca 3d": 41, "H 1s": 18, "B 2p": 8, "the rest": 33}}, "structure": {"cell": {"a": 6.922, "b": 12.485, "c": 10.693, "beta": 89.4}, "sites": [["Ca", "4e", 0, 0.1703, 0.25], ["B", "8f", 0.0371, 0.163, 0.5934], ["B", "8f", 0.083, 0.0486, 0.6868], ["B", "8f", 0.0837, 0.2783, 0.6863], ["B", "8f", 0.1586, 0.0917, 0.8378], ["B", "8f", 0.1558, 0.2336, 0.8361], ["B", "8f", 0.2307, 0.1629, 0.7005], ["H", "8f", 0.0679, 0.1628, 0.4833], ["H", "8f", 0.148, 0.0309, 0.1388], ["H", "8f", 0.1448, 0.3599, 0.6427], ["H", "8f", 0.1055, 0.3378, 0.3375], ["H", "8f", 0.2347, 0.2155, 0.1012], ["H", "8f", 0.2297, 0.4575, 0.1013]], "relaxed_in": "r²SCAN", "starting_structure": "a measured one from the Crystallography Open Database"}, "ground_state": {"method": "r²SCAN", "program": "our DFT code", "energy_above_hull_meV_per_atom": 0, "magnetic_order": "none"}, "run_times": {"this_property": ["Our DFT code, r²SCAN single point with density of states, 2 runs (50 atoms, 48 k-points, 486-point k-mesh for the density of states): 38 to 46 s each on 16 vCPUs (AMD EPYC).", "Of these, the runs added for the analysis of the shells (methods run: r²SCAN) used 12 vCPU-minutes.", "Of these, the runs added for the analysis of the band edges (methods run: r²SCAN) used 10 vCPU-minutes.", "A calculation may also rest on runs that weren't added for it."]}}